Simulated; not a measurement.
{"formula": "C12H6Br4O4S", "space_group": "C2/c", "property": "effective masses", "method": {"name": "r²SCAN+rVV10 without spin–orbit coupling or phonons, as the bare bands' conductivity masses, averaged over each edge's carriers at 300 K", "program": "The DFT code and BoltzTraP2 26.3.1"}, "notes": ["A carrier's mass is the harmonic mean over directions.", "The distance to the next band is the least at one k-point, among the states within 0.1 eV of the edge.", "Values are capped at 50 mₑ. A heavier mass is only rough, and the interpolation's noise can make it far too light.", "Coordinates of k are in the reciprocal axes of the conventional cell.", "The remaining notes are on the crystal's structure and ground state.", "In a crystal of molecules, the gap in r²SCAN+rVV10 was typically 35 to 45% narrower than by G₀W₀ in our tests."], "structure": {"cell": {"a": 13.496, "b": 11.929, "c": 9.104, "beta": 92.34}, "sites": [["C", "8f", 0.0732, 0.2035, 0.4316], ["C", "8f", 0.0938, 0.2741, 0.3148], ["C", "8f", 0.1432, 0.1252, 0.4768], ["C", "8f", 0.1828, 0.2676, 0.2437], ["C", "8f", 0.2344, 0.115, 0.4084], ["C", "8f", 0.2482, 0.3114, 0.7081], ["H", "8f", 0.0031, 0.208, 0.4851], ["H", "8f", 0.1433, 0.4698, 0.5997], ["H", "8f", 0.1973, 0.3221, 0.1519], ["O", "8f", 0.0372, 0.4273, 0.1265], ["O", "8f", 0.2034, 0.4641, 0.5434], ["S", "4e", 0, 0.3664, 0.25], ["Br", "8f", 0.1164, 0.0276, 0.6328], ["Br", "8f", 0.1281, 0.3276, 0.805]], "relaxed_in": "r²SCAN+rVV10", "starting_structure": "a measured one from the Crystallography Open Database"}, "values": {"electron_mass_mₑ": 3.5, "electron_masses_by_direction_mₑ": {"along [101]": 1.3, "at 23° from [10−1]": 27, "along b": 48}, "electron_density_of_states_mass_mₑ": 9.0, "effective_density_of_conduction_states_at_300_K_per_cm3": 6.8e+20, "conduction_bottom_at": "near k = (0.31, 0, −0.27)", "distance_to_the_next_conduction_band_eV": 0.0, "hole_mass_mₑ": 3.6, "hole_masses_by_direction_mₑ": {"at 9° from [101]": 1.4, "at 23° from c": 8.1, "along b": "over 50"}, "hole_density_of_states_mass_mₑ": 6.2, "effective_density_of_valence_states_at_300_K_per_cm3": 3.9e+20, "valence_top_at": "zone-boundary point k = (1, 0, 0)", "distance_to_the_next_valence_band_eV": 0.03}, "ground_state": {"method": "r²SCAN+rVV10", "program": "dft", "energy_above_hull_meV_per_atom": 265, "magnetic_order": "none"}, "notes_on_the_results": {"notes": ["The conduction band comes within 0.02 eV of its bottom at a point near k = (0, 0.67, 0) too.", "The valence band comes within 0.02 eV of its top at a point near k = (0, 0.67, 0) too.", "Holes, whose edge lies at the zone-boundary point k = (1, 0, 0): 1.44 mₑ at 9° from [101], 8.12 at 23° from c and 51 along b, with a harmonic mean of 3.59. Their band comes within 0.02 eV of that edge at a point near k = (0, 0.67, 0), where the gap counts as direct. Their density-of-states mass, with all bands and valleys, is 6.23 mₑ. At the edge's own wavevector, the next band lies 0.42 eV lower. Among the states within 0.1 eV of the edge, that vertical distance falls to about 0.03 eV."], "on_the_method": {"known_error": "We have no test on crystals of molecules or on bands as narrow as its electrons' and holes', whose masses depend strongly on the functional, and whose real carriers often hop as small polarons."}}, "run_times": {"this_property": ["r²SCAN+rVV10 single point with band energies, 7 runs (54 atoms, 18 k-points): from 9 s (bands at 2 k-points) to 2.8 min (bands at 320 k-points) on 16 vCPUs, summing to 8.6 min.", "BoltzTraP2, band interpolation and Boltzmann transport (54 atoms, 8 bands, 528 irreducible k-points): 12 s on 4 vCPUs (AMD EPYC).", "Together these used 2.3 vCPU-hours."]}}